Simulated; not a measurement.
{"formula": "Cu3TaTe4", "space_group": "P-43m", "property": "surface energy and band edges", "of": {"face": "(1 1 0)", "termination": "half a plane of Cu2Te2, with CuTaTe2 at 2.12 Å beneath it as cut"}, "method": {"name": "r²SCAN+rVV10 on a slab, with HSE06 for the band edges that are marked so", "program": "dft", "known_error": "In our tests on ten faces, ionisation energies were on average 0.4 eV off in HSE06 and 0.8 in r²SCAN, and up to 1.1 and 1.7 too low (MgO), and seven faces' affinities 0.3 and 0.4 eV off on average, and up to 0.9 and 1.2; the surface energy is untested."}, "notes": ["The cut leaves half of one plane on each side, and a face that ends in a whole plane can have very different values.", "The cut breaks 8.1 Cu–Te (2.59 Å) bonds per nm², besides 4.1 Cu–Ta (2.95 Å) contacts, for the two new faces together.", "The slab is bare and stoichiometric. A learned potential (PET-OMat) chose its cut and starting positions, from which r²SCAN+rVV10 relaxed it, with its middle held. A reconstruction may have been missed.", "The values leave out spin–orbit coupling.", "The remaining notes are on the crystal's structure and ground state.", "r²SCAN+rVV10 puts Cu's and Ag's filled d levels too high, so such a compound's gap is typically 0.6 to 1.1 eV too narrow, and can close."], "structure": {"cell": {"a": 5.903}, "sites": [["Cu", "3c", 0, 0.5, 0.5], ["Ta", "1b", 0.5, 0.5, 0.5], ["Te", "4e", 0.2409, 0.2409, 0.2409]], "relaxed_in": "r²SCAN+rVV10", "starting_structure": "a calculated one from the Materials Project", "slab": {"atoms": 40, "thickness_A": 20.9, "surface_cell": {"a": 5.9, "b": 8.35, "gamma": 90.0}}}, "values": {"surface_energy_J_per_m2": 0.71, "ionisation_energy_eV": 4.59, "electron_affinity_eV": 3.34, "ionisation_energy_hse06_eV": 4.85, "electron_affinity_hse06_eV": 3.12, "gap_at_face_eV": 1.25, "tensile_surface_stress_averaged_over_directions_N_per_m": 0.1, "outer_atoms_move_out_from_slab_middle_A": {"Cu": -0.37, "Te": 0.02}}, "ground_state": {"method": "r²SCAN+rVV10", "program": "dft", "energy_above_hull_meV_per_atom": 0, "magnetic_order": "none"}, "run_times": {"this_property": ["The learned potential PET-OMat, first guess at the structure, which DFT may not use (8 atoms): 17 s on 4 vCPUs (Intel Xeon).", "The learned potential PET-OMat, screening and relaxations of candidate slabs, 3 runs (at most 128 atoms): from 42 s (1 face) to 3.3 min (8 faces) on 16 vCPUs, summing to 4.8 min.", "r²SCAN+rVV10 single point, 9 runs (cell with vacuum): from 17 s (32 atoms, 16 k-points) to 1.7 min (48 atoms, 49 k-points) on 16 vCPUs (AMD EPYC), summing to 7.9 min.", "r²SCAN+rVV10 single point, 10 runs: from 6 s (8 atoms, 72 k-points) to 1.9 min (8 atoms, 980 k-points) on 4 vCPUs, summing to 7.5 min.", "r²SCAN+rVV10 relaxation in a fixed cell, 7 runs (cell with vacuum): from 18 s (32 atoms, 4 k-points, 5 steps) to 93 s (48 atoms, 25 k-points, 4 steps) on 16 vCPUs (AMD EPYC), summing to 4.9 min.", "r²SCAN+rVV10 single point with band energies, 3 runs (cell with vacuum): from 75 s (64 atoms, 9 k-points, bands at 10 k-points) to 2.3 min (40 atoms, 12 k-points, bands at 29 k-points) on 16 vCPUs (AMD EPYC), summing to 5.5 min.", "r²SCAN+rVV10 single point with band energies, 2 runs (8 atoms, bands at 1 k-point): 8 s (32 k-points) and 9 s (5×5×5 k-mesh) on 4 vCPUs (AMD EPYC).", "HSE06 single point with band energies (8 atoms, 5×5×5 k-mesh, bands at 6 k-points): 42 s on 16 vCPUs (Intel Xeon).", "HSE06 single point, 3 runs (cell with vacuum): from 17 min (24 atoms, 6 k-points) to 64 min (48 atoms, 4 k-points) on 16 vCPUs (AMD EPYC), summing to 1.9 h.", "Together these used 36 vCPU-hours.", "These runs were for 4 cuts of its faces together."]}}